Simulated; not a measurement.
{"formula": "Zr(HPO3)2", "space_group": "P-3", "property": "electric field gradients and quadrupole couplings", "method": {"name": "r²SCAN+rVV10", "program": "dft", "known_error": "In our tests on 74 crystals, 83 quadrupole couplings of various elements lay typically 10% from the measured ones, and within 25% four times in five, though small ones can be far off."}, "notes": ["The gradients are for atoms at rest. Vzz is the tensor's principal value of largest size. A coupling is the size of eQVzz/h, for the isotope's tabulated quadrupole moment Q (Stone, IAEA, INDC(NDS)-0833, 2021).", "Our tests had no ²H. Where water or a CH₃, NH₃ or NH₄ group turns, a measured coupling is an average, and can be far smaller.", "The remaining notes are on the crystal's structure and ground state.", "The gap in r²SCAN+rVV10 is typically 20 to 30% too narrow, by our tests."], "values": {"sites": {"Zr": {"Vzz_1e21_V_per_m2": 3.22, "asymmetry": 0.0, "isotope": "91Zr", "quadrupole_coupling_size_MHz": 13.7, "highest_NQR_line_MHz": 4.11}, "H": {"Vzz_1e21_V_per_m2": 1.73, "asymmetry": 0.0, "isotope": "2H", "quadrupole_coupling_size_MHz": 0.12, "highest_NQR_line_MHz": 0.09}, "P": {"Vzz_1e21_V_per_m2": -3.2, "asymmetry": 0.0}, "O": {"Vzz_1e21_V_per_m2": 8.65, "asymmetry": 0.07, "Vzz_axis": "towards a neighbouring P", "isotope": "17O", "quadrupole_coupling_size_MHz": 5.35, "highest_NQR_line_MHz": 1.61}}}, "structure": {"cell": {"a": 5.433, "c": 5.295}, "sites": [["Zr", "1a", 0, 0, 0], ["H", "2d", "1/3", "2/3", 0.4294], ["P", "2d", "1/3", "2/3", 0.6927], ["O", "6g", 0.1452, 0.3597, 0.7771]], "relaxed_in": "r²SCAN+rVV10", "starting_structure": "a calculated one from the Materials Project"}, "ground_state": {"method": "r²SCAN+rVV10", "program": "dft", "energy_above_hull_meV_per_atom": 0, "magnetic_order": "none"}, "notes_on_the_results": {"notes": ["Among the atoms of O, Vzz lies along 3 different directions.", "By Löwdin's projections, O's p orbital along the axis of Vzz holds 1.55 electrons, and the two across it 1.77 each on average. These counts move charge from anions to cations, so they compare only between sites with like neighbours, and to about 0.03 electron. In our tests such counts followed large changes of a gradient, but not always those of about 10%."]}, "run_times": {"this_property": ["r²SCAN+rVV10 single point with electric field gradients (11 atoms, 324 k-points): 13 s on 4 vCPUs (AMD EPYC).", "r²SCAN+rVV10 single point (11 atoms, 324 k-points): 18 s on 4 vCPUs (AMD EPYC).", "Together these used 2.1 vCPU-minutes."]}}